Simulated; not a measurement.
{"material": "amorphous SiO₂/largely crystalline HfO₂ with an oxide layer of 75% Nb and 25% Ta", "family": "dipole layers between amorphous silica and largely crystalline hafnia", "design": {"dopant": "Ta", "codopant": "Nb", "share": 75}, "added_cations_1e14_per_cm2": {"Nb": 5.44, "Ta": 1.81}, "method": "Learned potentials made this structure. NEP89 quenched the two films, and PET-MAD relaxed them, and then, with every mass set to 25 u, melted the middle of the stack at 5000 K, held it at 3200 K for 4.5 ps, cooled it to 1400 K in 9 ps and then to 100 K, and relaxed it. r²SCAN at 500 eV (PAW, Γ point, dipole correction) then relaxed it for up to 12 steps, towards 0.12 eV/Å. Atoms tagged 0 stayed where the potentials put them, and those tagged 2 moved as one body. The undoped stacks' and crystalline oxides' values were calculated beforehand in the DFT code, with the same PAW files. A threshold shift is the vacuum step of a blank, which is the same stack with a layer of HfO₂, less this stack's.", "check_against_measurements": "This method missed its check: for six elements, differences between mean shifts were 0.32 V off, where 0.25 was allowed and predicting no change gives 0.44. That supports a large change's direction, and not its size. The other quantities are unchecked. No measured shift was compared for Nb.", "limits": "There is no silicon channel, gate metal or fixed charge, and the layer was put at the interface by hand. The potentials have no explicit long-range electrostatics. PET-MAD's energies favour large dipoles more than r²SCAN's do, so it probably exaggerates differences between layers. The slab's free faces can set its gap. The melt's height is fixed by an assumed volume for each oxide, which the added thickness mostly repeats.", "note": "This is one small glass. Its step scatters from glass to glass by 0.6 to 1.2 V, depending on the layer, so only the mean of many is a prediction. A state's shares are as the DFT code divides it among the atoms, and another division would give other shares.", "zero_of_the_shifts": "The blank only adds HfO₂ to HfO₂, which should shift nothing, yet its vacuum step lies 0.26 ± 0.05 V from that of the stack with no layer, for an unknown cause. So the zero of these shifts is unsure by about that much, and those from the blank were mostly more negative than the measured ones.", "threshold_shift_of_all_cells_V": {"mean": -0.292, "standard_error": 0.065, "cells": 128, "mean_from_the_stack_with_no_layer": -0.027}, "r2SCAN": {"vacuum_step_hafnia_less_silica_eV": -1.043, "slab_gap_eV": 3.029, "highest_filled_state_shares": {"Si": 0.0, "O": 0.94, "Hf": 0.06, "Nb": 0.0, "Ta": 0.0}, "lowest_empty_state_shares": {"Si": 0.01, "O": 0.32, "Hf": 0.02, "Nb": 0.64, "Ta": 0.01}, "threshold_shift_V": -0.874, "largest_force_left_eV_per_angstrom": 0.113, "dopants": {"Nb": {"effective_coordination_number": 4.41, "oxygen_bond_angstrom": 1.892, "share_of_its_oxygens_on_Si": 0.29, "share_of_its_oxygens_on_Hf": 0.42}, "Ta": {"effective_coordination_number": 4.76, "oxygen_bond_angstrom": 1.934, "share_of_its_oxygens_on_Si": 0.3, "share_of_its_oxygens_on_Hf": 0.5}}, "Si_O_Si_bridges": 43, "oxygens_on_one_Si": 10, "O_O_bonds": 0}, "structure_from_the_learned_potentials": {"cell_angstrom": [10.5, 10.5, 30.0], "elements": "Si Si O O Si O Si O O O O O Si O O O Si O O O O Si O O Si O O O O O Si O O O O O O Si O O Si O O O Si O O O O O O Si O Si O O O Si O Si Si O Si Si Si Si Si O Si O Si O O O O Hf O Hf O O Hf O O Hf Hf Hf O Hf Hf O Hf O O O O O O O O Hf Hf O O O Hf Hf O Hf O O O O O Hf O O Hf Hf O O O Hf O O O O O Hf O O O Hf Hf O O O O Hf Hf Hf O O O O O O Nb O Nb Nb Nb O O O O Ta O O O O O Ta O Nb O Nb O O O O O O", "tags": "1110110010101001010011110011100110001110111001110010000001111010000001102221222211111211211112222121222122122211211222111121112111222122112121211111111111111111111111111111", "positions_angstrom": [[0.656, 8.065, 10.607], [1.846, 5.106, 10.464], [9.646, 7.832, 10.014], [8.092, 8.083, 7.91], [0.212, 2.81, 9.238], [7.298, 10.348, 13.93], [3.524, 4.917, 7.935], [3.116, 3.634, 6.991], [1.689, 9.193, 10.004], [4.098, 6.416, 5.443], [2.207, 4.848, 12.025], [0.769, 2.7, 6.014], [2.936, 3.616, 12.774], [2.774, 8.664, 6.413], [2.64, 6.227, 7.576], [7.719, 1.43, 9.756], [5.498, 5.743, 6.076], [0.564, 4.203, 10.004], [1.29, 6.825, 5.488], [4.812, 10.078, 6.007], [4.155, 8.28, 10.293], [7.32, 5.503, 10.368], [4.487, 2.267, 18.78], [1.879, 2.823, 13.722], [6.309, 0.128, 6.202], [5.06, 5.32, 7.582], [4.848, 7.265, 12.65], [6.207, 6.687, 10.441], [3.135, 4.74, 9.509], [6.863, 2.955, 7.645], [2.055, 2.389, 6.97], [5.164, 1.972, 9.468], [1.435, 6.662, 10.463], [10.346, 6.828, 7.829], [1.585, 2.335, 8.529], [8.13, 5.674, 8.923], [9.684, 9.981, 18.274], [8.753, 1.31, 10.979], [3.41, 2.695, 11.525], [6.619, 6.899, 6.02], [6.897, 3.17, 12.082], [10.188, 1.696, 10.309], [7.939, 7.964, 13.173], [3.594, 10.123, 8.442], [2.75, 7.057, 6.182], [8.287, 5.721, 11.667], [6.689, 4.041, 10.676], [5.786, 1.965, 12.019], [6.418, 1.572, 5.442], [9.166, 7.465, 5.588], [8.358, 2.456, 12.064], [3.431, 10.082, 6.836], [10.021, 4.987, 6.077], [7.791, 7.989, 6.302], [2.642, 0.963, 6.472], [6.151, 4.342, 5.468], [6.517, 0.387, 7.787], [5.404, 7.853, 11.209], [8.632, 10.344, 11.683], [3.271, 9.598, 9.927], [4.552, 1.706, 10.957], [9.66, 3.036, 7.998], [0.822, 9.195, 13.451], [9.029, 7.041, 8.749], [10.364, 6.546, 6.218], [6.956, 3.012, 6.012], [6.589, 1.735, 8.672], [8.534, 3.008, 5.615], [9.867, 3.431, 6.423], [9.433, 5.784, 14.282], [7.58, 9.469, 12.588], [7.341, 9.453, 5.749], [6.01, 7.382, 24.552], [8.403, 9.131, 22.544], [3.203, 0.381, 24.499], [1.289, 9.494, 17.939], [5.682, 2.132, 22.74], [9.82, 0.378, 23.03], [6.01, 0.382, 24.552], [3.153, 9.132, 22.542], [8.756, 5.594, 20.262], [3.968, 5.086, 16.31], [7.308, 4.115, 20.284], [0.908, 4.158, 18.103], [3.636, 1.587, 16.978], [7.154, 9.131, 24.129], [4.481, 0.188, 20.664], [3.355, 6.819, 17.438], [4.568, 7.382, 23.025], [2.531, 0.61, 18.503], [5.856, 0.245, 19.157], [6.834, 4.164, 13.381], [7.263, 9.497, 19.598], [5.682, 5.631, 22.74], [3.152, 2.132, 22.542], [0.761, 0.378, 24.555], [3.152, 5.635, 22.543], [0.548, 0.188, 16.421], [8.451, 3.882, 24.504], [5.727, 3.874, 19.11], [1.906, 5.628, 24.13], [6.01, 3.882, 24.553], [0.431, 9.13, 22.742], [0.55, 0.263, 13.756], [7.155, 5.631, 24.13], [1.906, 2.129, 24.13], [3.162, 8.59, 18.499], [7.155, 2.13, 24.13], [0.76, 3.879, 24.558], [3.201, 3.881, 24.498], [2.054, 5.794, 18.684], [3.686, 7.351, 20.885], [8.402, 2.132, 22.545], [9.171, 9.238, 20.145], [0.878, 8.888, 19.806], [3.202, 7.382, 24.501], [9.818, 7.379, 23.03], [4.569, 3.882, 23.026], [9.834, 5.126, 18.699], [10.023, 2.29, 15.707], [1.932, 2.7, 16.756], [3.159, 5.424, 20.38], [0.43, 5.629, 22.743], [6.97, 1.847, 19.358], [1.907, 0.453, 21.034], [1.937, 3.547, 19.821], [0.43, 2.13, 22.745], [8.646, 2.346, 20.406], [9.804, 2.37, 18.579], [9.755, 3.889, 20.974], [0.762, 7.379, 24.555], [1.907, 9.128, 24.129], [9.818, 3.879, 23.031], [6.571, 5.971, 15.054], [8.452, 7.382, 24.504], [8.452, 0.38, 24.502], [9.484, 7.374, 20.889], [2.785, 9.201, 20.487], [4.57, 0.383, 23.027], [2.966, 1.896, 20.351], [5.681, 9.132, 22.739], [5.121, 2.614, 15.899], [8.402, 5.633, 22.545], [6.463, 4.656, 17.263], [9.473, 0.541, 20.898], [0.288, 8.201, 14.594], [9.506, 1.157, 17.153], [5.258, 0.1, 17.224], [6.954, 6.562, 17.219], [7.863, 6.066, 13.514], [3.911, 8.249, 14.015], [8.898, 6.832, 16.688], [7.742, 0.924, 16.616], [7.259, 8.638, 16.276], [1.254, 7.713, 17.001], [5.242, 4.36, 15.272], [4.978, 9.523, 14.724], [2.458, 9.08, 13.247], [2.85, 0.665, 15.392], [0.272, 8.582, 12.079], [3.252, 7.31, 15.378], [1.233, 1.591, 15.02], [3.812, 0.254, 10.946], [0.006, 6.747, 15.861], [4.395, 3.81, 20.879], [6.578, 10.138, 15.723], [4.544, 5.505, 18.959], [7.433, 6.569, 18.988], [6.304, 9.156, 11.603], [5.321, 7.365, 17.254], [4.142, 4.168, 13.712], [0.838, 5.17, 16.28]]}, "structure_after_r2SCAN": {"cell_angstrom": [10.5, 10.5, 30.0], "elements": "Si Si O O Si O Si O O O O O Si O O O Si O O O O Si O O Si O O O O O Si O O O O O O Si O O Si O O O Si O O O O O O Si O Si O O O Si O Si Si O Si Si Si Si Si O Si O Si O O O O Hf O Hf O O Hf O O Hf Hf Hf O Hf Hf O Hf O O O O O O O O Hf Hf O O O Hf Hf O Hf O O O O O Hf O O Hf Hf O O O Hf O O O O O Hf O O O Hf Hf O O O O Hf Hf Hf O O O O O O Nb O Nb Nb Nb O O O O Ta O O O O O Ta O Nb O Nb O O O O O O", "tags": "1110110010101001010011110011100110001110111001110010000001111010000001102221222211111211211112222121222122122211211222111121112111222122112121211111111111111111111111111111", "positions_angstrom": [[0.681, 8.058, 10.575], [1.868, 5.114, 10.454], [9.663, 7.839, 9.999], [8.092, 8.083, 7.91], [0.223, 2.827, 9.23], [7.46, 10.309, 13.799], [3.524, 4.917, 7.935], [3.116, 3.634, 6.991], [1.714, 9.198, 10.001], [4.098, 6.416, 5.443], [2.265, 4.89, 12.011], [0.769, 2.7, 6.014], [3.038, 3.658, 12.718], [2.774, 8.664, 6.413], [2.64, 6.227, 7.576], [7.741, 1.438, 9.73], [5.498, 5.743, 6.076], [0.581, 4.211, 10.005], [1.29, 6.825, 5.488], [4.812, 10.078, 6.007], [4.202, 8.289, 10.268], [7.331, 5.462, 10.345], [4.824, 2.141, 18.589], [2.01, 2.83, 13.657], [6.309, 0.128, 6.202], [5.06, 5.32, 7.582], [4.968, 7.208, 12.583], [6.221, 6.641, 10.368], [3.153, 4.738, 9.504], [6.863, 2.955, 7.645], [2.055, 2.389, 6.97], [5.172, 1.966, 9.453], [1.464, 6.666, 10.404], [10.346, 6.828, 7.829], [1.585, 2.335, 8.529], [8.13, 5.674, 8.923], [9.957, 9.85, 18.14], [8.802, 1.28, 10.924], [3.468, 2.735, 11.46], [6.619, 6.899, 6.02], [6.949, 3.121, 12.047], [10.23, 1.692, 10.279], [8.074, 7.918, 13.065], [3.594, 10.123, 8.442], [2.75, 7.057, 6.182], [8.344, 5.669, 11.599], [6.708, 4.001, 10.657], [5.824, 1.931, 12.002], [6.418, 1.572, 5.442], [9.166, 7.465, 5.588], [8.401, 2.397, 12.032], [3.431, 10.082, 6.836], [10.021, 4.987, 6.077], [7.791, 7.989, 6.302], [2.642, 0.963, 6.472], [6.151, 4.342, 5.468], [6.517, 0.387, 7.787], [5.469, 7.829, 11.144], [8.735, 10.287, 11.554], [3.295, 9.597, 9.929], [4.582, 1.699, 10.946], [9.66, 3.036, 7.998], [0.972, 9.145, 13.386], [9.029, 7.041, 8.749], [10.364, 6.546, 6.218], [6.956, 3.012, 6.012], [6.589, 1.735, 8.672], [8.534, 3.008, 5.615], [9.867, 3.431, 6.423], [9.661, 5.762, 14.143], [7.704, 9.409, 12.47], [7.341, 9.453, 5.749], [6.383, 7.235, 24.386], [8.775, 8.984, 22.379], [3.575, 0.234, 24.333], [1.555, 9.404, 17.821], [6.054, 1.985, 22.575], [10.192, 0.231, 22.864], [6.382, 0.235, 24.386], [3.526, 8.986, 22.376], [9.072, 5.455, 20.112], [4.236, 5.002, 16.19], [7.639, 3.965, 20.144], [1.219, 4.042, 17.963], [3.906, 1.479, 16.809], [7.527, 8.984, 23.963], [4.832, 0.067, 20.491], [3.623, 6.71, 17.32], [4.941, 7.235, 22.859], [2.828, 0.515, 18.34], [6.178, 0.137, 18.974], [6.948, 4.115, 13.346], [7.558, 9.381, 19.457], [6.054, 5.484, 22.574], [3.525, 1.986, 22.377], [1.133, 0.231, 24.389], [3.525, 5.488, 22.377], [0.812, 0.121, 16.317], [8.823, 3.735, 24.338], [6.061, 3.733, 18.96], [2.278, 5.482, 23.964], [6.382, 3.736, 24.388], [0.803, 8.983, 22.576], [0.722, 0.221, 13.653], [7.528, 5.484, 23.964], [2.278, 1.982, 23.964], [3.434, 8.492, 18.345], [7.527, 1.983, 23.964], [1.133, 3.732, 24.392], [3.574, 3.734, 24.332], [2.342, 5.675, 18.56], [4.031, 7.203, 20.709], [8.775, 1.986, 22.38], [9.468, 9.098, 20.015], [1.18, 8.797, 19.686], [3.575, 7.235, 24.335], [10.191, 7.232, 22.864], [4.942, 3.735, 22.86], [10.126, 4.985, 18.536], [10.233, 2.2, 15.622], [2.201, 2.603, 16.623], [3.49, 5.265, 20.222], [0.803, 5.482, 22.577], [7.31, 1.722, 19.179], [2.272, 0.317, 20.899], [2.279, 3.412, 19.658], [0.802, 1.983, 22.579], [8.973, 2.21, 20.265], [10.128, 2.234, 18.46], [10.094, 3.746, 20.81], [1.135, 7.232, 24.389], [2.28, 8.981, 23.963], [10.191, 3.732, 22.865], [6.787, 5.932, 14.972], [8.824, 7.235, 24.339], [8.824, 0.233, 24.337], [9.832, 7.223, 20.722], [3.11, 9.054, 20.336], [4.942, 0.236, 22.861], [3.31, 1.756, 20.19], [6.053, 8.985, 22.573], [5.368, 2.517, 15.71], [8.775, 5.486, 22.379], [6.762, 4.536, 17.109], [9.811, 0.396, 20.744], [0.49, 8.172, 14.566], [9.752, 1.039, 17.049], [5.496, -0.032, 17.057], [7.214, 6.459, 17.118], [8.053, 6.036, 13.456], [4.046, 8.202, 13.93], [9.157, 6.696, 16.611], [7.987, 0.751, 16.52], [7.493, 8.48, 16.11], [1.465, 7.607, 16.934], [5.486, 4.271, 15.12], [5.18, 9.426, 14.611], [2.593, 9.003, 13.116], [3.08, 0.602, 15.218], [0.32, 8.524, 12.066], [3.422, 7.228, 15.287], [1.447, 1.531, 14.909], [3.831, 0.255, 10.947], [0.259, 6.648, 15.766], [4.75, 3.657, 20.717], [6.812, 10.002, 15.595], [4.842, 5.342, 18.8], [7.695, 6.429, 18.893], [6.407, 9.112, 11.506], [5.577, 7.269, 17.178], [4.289, 4.169, 13.606], [1.127, 5.078, 16.135]]}, "run_times": ["melt and quench of 2 cells with the learned potential PET-MAD, 64 runs (172 atoms): 2,526 to 6,703 s each on 4 vCPUs (AMD EPYC, Intel Xeon).", "r²SCAN relaxation, 128 runs (172 atoms): 105 to 1,336 s each on 16 vCPUs (AMD EPYC, Intel Xeon).", "HSE06 single point, 4 runs (172 atoms): 536 to 884 s each on 16 vCPUs (AMD EPYC)."]}